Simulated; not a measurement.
{"formula": "Mn3V2O8", "space_group": "Cmce", "property": "magnetic ordering temperature, exchange couplings and magnons", "method": {"name": "r²SCAN+U (U = 1.7 eV on Mn and 1 eV on V) fit to collinear orders' energies, with a classical Monte Carlo", "program": "The DFT code and UppASD 6.0.2", "known_error": "On oxides and fluorides with a U it was mostly too low, and came within a quarter of the measured ordering temperature for 7 of 9 in our first test but only 1 of 11 in a second, where it gave 0.1 to 2 times the measured one, and it was far too high for a ferromagnetic iodide."}, "notes": ["These values belong to the calculated collinear order, which may well not be the real one, and another order would have others.", "The couplings are from the energies of collinear orders, with the relaxed crystal held. 24 runs were made, in cells of up to 52 atoms. The k-meshes have 18 to 36 points.", "The model leaves out anisotropy, which can hold a collinear order against a small gain.", "The Curie–Weiss temperature is much rougher than an ordering temperature, and can have the wrong sign where couplings compete.", "A coupling's neighbours are the number of such pairs that an atom of its first site has, on average.", "With the same couplings, quantum spins S would have mean-field and Curie–Weiss temperatures (S + 1)/S times as large as these classical ones.", "With a U the couplings and magnons may still be too strong. Classical spins order too low, which can hide that in the temperature.", "An element's sites are numbered as they come in the structure.", "The remaining notes are on the crystal's structure and ground state.", "A non-collinear magnetic order, of which none was calculated, may be lower.", "In our tests on oxides of divalent Mn or Ni, the gap in r²SCAN with a U was mostly too narrow, by up to 1.8 eV.", "r²SCAN+U can choose the wrong magnetic order, or give one to a crystal that really has none."], "caution": "Some of these results are doubtful; see the notes after them.", "values": {"curie_temperature_K": null, "mean_field_temperature_K": null, "curie_weiss_temperature_K": -98, "model_keeps_the_order": false, "magnon_bandwidth_meV": null, "mean_spins_with_what_they_induce_μB": {"Mn1": 5.0, "Mn2": 5.0}, "chief_couplings": [{"pair": "Mn1–Mn2", "distance_Å": 3.08, "neighbours": 4, "spins": "opposed", "J_meV": -6.91}, {"pair": "Mn1–Mn2", "distance_Å": 5.01, "neighbours": 4, "spins": "opposed", "J_meV": -0.62}, {"pair": "Mn1–Mn2", "distance_Å": 5.37, "neighbours": 4, "spins": "opposed", "J_meV": -0.04}, {"pair": "Mn1–Mn2", "distance_Å": 6.67, "neighbours": 4, "spins": "opposed", "J_meV": 0.44}, {"pair": "Mn2–Mn2", "distance_Å": 3.11, "neighbours": 2, "spins": "parallel", "J_meV": -5.37}, {"pair": "Mn2–Mn2", "distance_Å": 5.0, "neighbours": 2, "spins": "parallel", "J_meV": -0.26}, {"pair": "Mn2–Mn2", "distance_Å": 5.31, "neighbours": 2, "spins": "parallel", "J_meV": -0.5}, {"pair": "Mn2–Mn2", "distance_Å": 5.87, "neighbours": 2, "spins": "parallel", "J_meV": 0.29}, {"pair": "Mn2–Mn2", "distance_Å": 5.89, "neighbours": 4, "spins": "parallel", "J_meV": 0.35}, {"pair": "Mn2–Mn2", "distance_Å": 6.16, "neighbours": 2, "spins": "parallel", "J_meV": 0.23}, {"pair": "Mn2–Mn2", "distance_Å": 6.16, "neighbours": 2, "spins": "parallel", "J_meV": -0.11}, {"pair": "Mn2–Mn2", "distance_Å": 6.22, "neighbours": 2, "spins": "parallel", "J_meV": -0.12}, {"pair": "Mn2–Mn2", "distance_Å": 6.64, "neighbours": 4, "spins": "parallel", "J_meV": 0.23}, {"pair": "Mn1–Mn1", "distance_Å": 5.26, "neighbours": 4, "spins": "parallel", "J_meV": -0.38}, {"pair": "Mn1–Mn1", "distance_Å": 6.22, "neighbours": 2, "spins": "parallel", "J_meV": 0.46}, {"pair": "Mn1–Mn1", "distance_Å": 6.64, "neighbours": 4, "spins": "parallel", "J_meV": 0.01}]}, "structure": {"cell": {"a": 6.223, "b": 11.736, "c": 8.473}, "sites": [["Mn", "4a", 0, 0, 0], ["Mn", "8e", 0.25, 0.1365, 0.25], ["V", "8f", 0, 0.121, 0.6188], ["O", "8f", 0, 0.0018, 0.7499], ["O", "8f", 0, 0.2466, 0.7235], ["O", "16g", 0.2239, 0.1173, 0.5027]], "relaxed_in": "r²SCAN+U (U = 1.7 eV on Mn and 1 eV on V)", "starting_structure": "a measured one from the Crystallography Open Database"}, "ground_state": {"method": "r²SCAN+U", "program": "dft", "energy_above_hull_meV_per_atom": 0, "magnetic_order": "ferrimagnetic", "kind_of_order_is_decided_in_this_method": false}, "notes_on_the_results": {"notes": ["They are fitted to E = −Σ J e·e over pairs of unit vectors, so a positive J favours parallel spins. There are 16 couplings, out to 6.7 Å, which take in those of longer bonds. The fit misses the energies by 0.00 meV per spin, where those energies span 20 meV per spin.", "All of one atom's couplings add up to: Mn1 +28.0, Mn2 +4.90 meV. In such a sum each counts as positive where it favours this order. In the model, parallel spins lie 19 meV per spin above this order, with the structure held.", "Cooled in UppASD, the model ends in a spiral or canted state, 1.0 meV per spin below this order. That gain is 14.2% of the cooled state's energy. In that state the Mn1–Mn2 pairs at 3.08 Å that are opposed in this order have a mean cosine of −0.63, and the Mn2–Mn2 pairs at 3.11 Å that are parallel in this order have a mean cosine of −0.21.", "In a classical Monte Carlo (UppASD) the cooled state orders at 16 K, against 61 K in mean field. Since that state isn't the collinear order that was calculated, neither of its temperatures is given as a value. In a ferrimagnet the Curie–Weiss temperature describes only the susceptibility far above the transition, and says little about the transition itself.", "The remaining notes are on the crystal's structure and ground state.", "The magnetic order is undecided, since the lowest states are too close to rank with confidence.", "The gap depends on the order: in r²SCAN+U and on the same k-points, another state, with opposed spins and no net moment, has a gap that is 0.27 eV wider."]}, "run_times": {"this_property": ["r²SCAN+U single point, 2 runs (26 atoms, 36 k-points, spin-polarised): 24 to 27 s each on 4 vCPUs (AMD EPYC).", "r²SCAN+U single point, 22 runs (spin-polarised): from 11 s (26 atoms, 36 k-points) to 42 s (52 atoms, 18 k-points) on 16 vCPUs, summing to 8.5 min.", "UppASD, classical Heisenberg Monte Carlo temperature scan with the model's ground state (6 spins and 86 couplings per cell, supercells of some thousands of spins): 36 s on 16 vCPUs (AMD EPYC).", "Together these used 2.5 vCPU-hours."]}}